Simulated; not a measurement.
{"formula": "Y6Cu8P8O3", "space_group": "C222", "property": "electric field gradients and quadrupole couplings", "method": {"name": "r²SCAN", "program": "dft", "known_error": "In our tests on 74 crystals, 83 quadrupole couplings of various elements lay typically 10% from the measured ones, and within 25% four times in five, though small ones can be far off."}, "notes": ["The gradients are for atoms at rest. Vzz is the tensor's principal value of largest size. A coupling is the size of eQVzz/h, for the isotope's tabulated quadrupole moment Q (Stone, IAEA, INDC(NDS)-0833, 2021). A site's number counts its element's sites in the structure's order."], "caution": "Some of these results are doubtful; see the notes after them.", "structure": {"cell": {"a": 5.446, "b": 26.042, "c": 5.445}, "sites": [["Y", "4k", 0.25, 0.25, 0.2501], ["Y", "8l", 0.2328, 0.4524, 0.7672], ["Cu", "4g", 0, 0.1525, 0], ["Cu", "4g", 0, 0.3484, 0], ["Cu", "4h", 0, 0.1558, 0.5], ["Cu", "4h", 0, 0.3475, 0.5], ["P", "8l", 0.2417, 0.1014, 0.2585], ["P", "8l", 0.248, 0.2936, 0.7528], ["O", "2a", 0, 0, 0], ["O", "2b", 0, 0.5, 0], ["O", "2c", 0.5, 0, 0.5]], "relaxed_in": "r²SCAN", "starting_structure": "a guess, made by putting other elements into another crystal's structure, and relaxing or resizing it with learned potentials"}, "values": {"sites": {"Y1": {"Vzz_1e21_V_per_m2": 1.33, "asymmetry": 0.02}, "Y2": {"Vzz_1e21_V_per_m2": 10.1, "asymmetry": 0.22}, "Cu1": {"Vzz_1e21_V_per_m2": -3.27, "asymmetry": 0.84, "Vzz_axis": "at 35° to its shortest bond (to P)", "isotope": "63Cu", "quadrupole_coupling_size_MHz": 17.4, "highest_NQR_line_MHz": 9.66}, "Cu2": {"Vzz_1e21_V_per_m2": -2.74, "asymmetry": 0.9, "Vzz_axis": "at 33° to its shortest bond (to P)", "isotope": "63Cu", "quadrupole_coupling_size_MHz": 14.6, "highest_NQR_line_MHz": 8.22}, "Cu3": {"Vzz_1e21_V_per_m2": -2.86, "asymmetry": 0.87, "Vzz_axis": "at 37° to its shortest bond (to P)", "isotope": "63Cu", "quadrupole_coupling_size_MHz": 15.2, "highest_NQR_line_MHz": 8.52}, "Cu4": {"Vzz_1e21_V_per_m2": -3.36, "asymmetry": 0.85, "Vzz_axis": "at 35° to its shortest bond (to P)", "isotope": "63Cu", "quadrupole_coupling_size_MHz": 17.9, "highest_NQR_line_MHz": 9.97}, "P1": {"Vzz_1e21_V_per_m2": 1.32, "asymmetry": 0.09}, "P2": {"Vzz_1e21_V_per_m2": 8.28, "asymmetry": 0.01}, "O1": {"Vzz_1e21_V_per_m2": 1.76, "asymmetry": 0.94, "isotope": "17O", "quadrupole_coupling_size_MHz": 1.09, "highest_NQR_line_MHz": 0.292}, "O2": {"Vzz_1e21_V_per_m2": 2.09, "asymmetry": 0.0, "isotope": "17O", "quadrupole_coupling_size_MHz": 1.29, "highest_NQR_line_MHz": 0.388}, "O3": {"Vzz_1e21_V_per_m2": 1.77, "asymmetry": 0.94, "isotope": "17O", "quadrupole_coupling_size_MHz": 1.09, "highest_NQR_line_MHz": 0.292}}}, "ground_state": {"method": "r²SCAN", "program": "dft", "energy_above_hull_meV_per_atom": 69, "magnetic_order": "none"}, "notes_on_the_results": {"notes": ["By Löwdin's projections, Cu1's d orbitals hold 9.72 electrons, and dxy + dx²−y² − (dxz + dyz)/2 − dz² is −0.01, with z along the axis of Vzz; Cu3's d orbitals hold 9.71 electrons, and dxy + dx²−y² − (dxz + dyz)/2 − dz² is −0.02, with z along the axis of Vzz; Cu4's d orbitals hold 9.72 electrons, and dxy + dx²−y² − (dxz + dyz)/2 − dz² is −0.01, with z along the axis of Vzz. These counts move charge from anions to cations, so they compare only between sites with like neighbours, and to about 0.03 electron. A positive imbalance makes Vzz more positive, but uneven p orbitals, which aren't counted, often outweigh it.", "At Y1, Y2, P1, P2, O1, O2 and O3, a coarser mesh of k-points may change the gradient by up to a quarter, or by 0.04 × 10²¹ V/m² where it is small.", "Where the asymmetry is near 1, Vzz's sign and axis say little."]}, "run_times": {"this_property": ["r²SCAN single point with electric field gradients, 2 runs (25 atoms): 44 s (128 k-points) and 59 s (256 k-points) on 16 vCPUs (Intel Xeon).", "r²SCAN single point (25 atoms, 270 k-points): 95 s on 16 vCPUs (Intel Xeon).", "Together these used 53 vCPU-minutes."]}}